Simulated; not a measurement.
{"formula": "ZrTiSbP", "space_group": "P-6m2", "property": "relaxed structure and formation energy", "method": {"name": "r²SCAN", "program": "dft", "known_error": "On compounds other than oxides and halides in our tests, it missed measured formation enthalpies by 0.06 eV per atom and volumes by 1.6% on average. Its competing phases and elements may have used any of our builds. Put on one zero, their energies agreed within 0.13 meV per atom in nine of ten, but about one magnetic run in fifty ended in another state."}, "notes": ["A learned potential took the relaxation's first steps, and DFT finished it. No distortion of lower symmetry was looked for, except any that an order of spins or orbitals brings, so the crystal may be unstable against one.", "The values with spin–orbit coupling rest on a further run, with no atom moved. All the others leave it out.", "The hull is built from a list of measured and predicted phases of these elements, in the same method. Most of those were relaxed by a learned potential and then loosely by DFT, which in a few left the potential's cell as it was.", "In our tests the cohesive energies of 22 transition metals missed by 0.4 eV per atom on average, and a compound carries its elements' errors in proportion.", "The states at the Fermi level are averaged over about 0.1 eV.", "A label such as Sb1 counts that element's sites, in the structure's order.", "Our list of phases has no other structure of this formula, so none was compared."], "structure": {"cell": {"a": 3.745, "c": 12.937}, "sites": [["Zr", "2g", 0, 0, 0.3455], ["Ti", "2h", "1/3", "2/3", 0.1418], ["Sb", "1a", 0, 0, 0], ["Sb", "1d", "1/3", "2/3", 0.5], ["P", "2i", "2/3", "1/3", 0.2346]], "relaxed_in": "r²SCAN", "before_relaxation": {"source": "a calculated one from the Open Quantum Materials Database", "space_group": "P-6m2", "cell": {"a": 3.742, "c": 12.998}, "sites": [["Zr", "2g", 0, 0, 0.3447], ["Ti", "2h", "1/3", "2/3", 0.1418], ["Sb", "1a", 0, 0, 0], ["Sb", "1d", "1/3", "2/3", 0.5], ["P", "2i", "2/3", "1/3", 0.2336]]}}, "values": {"formation_energy_eV_per_atom": -1.141, "energy_above_hull_meV_per_atom": 11, "cohesive_energy_eV_per_atom": 5.22, "band_gap_eV": 0.0, "states_at_fermi_level_per_eV_per_atom": 0.3, "unenhanced_sommerfeld_coefficient_mJ_per_K2_per_mol_of_atoms": 0.71, "density_g_per_cm3": 6.17, "volume_Å3_per_atom": 19.65, "magnetic_order": "none", "formation_energy_with_spin_orbit_eV_per_atom": -1.142, "band_gap_with_spin_orbit_eV": 0.0, "states_at_fermi_level_with_spin_orbit_per_eV_per_atom": 0.3, "dimensions_of_bonding": 3, "is_polar": false, "nearest_neighbours_Å": {"Ti–P": 2.47, "Zr–P": 2.6, "Ti–Sb": 2.84, "Zr–Sb": 2.94}, "neighbours": {"Zr": "3 P at 2.60 Å, 3 Sb at 2.94 Å, 3 Ti at 3.41 Å and 6 Zr at 3.75 Å", "Ti": "3 P at 2.47 Å, 3 Sb at 2.84 Å and 3 Zr at 3.41 Å", "Sb1": "6 Ti at 2.84 Å [trigonal prism]", "Sb2": "6 Zr at 2.94 Å [trigonal prism]", "P": "3 Ti at 2.47 Å and 3 Zr at 2.60 Å [PTi₃Zr₃ octahedron, angles 85 to 98°]"}, "shortest_distances_of_other_pairs_Å": {"Ti–Ti": 3.67, "Sb–Sb": 3.75}, "lowest_mixture_of_other_formulas": [{"formula": "Ti2SbP", "space_group": "P6_3/mmc", "share_of_atoms": 0.5, "formation_energy_eV_per_atom": -1.015, "structure_is_from": "the Materials Project"}, {"formula": "Zr2SbP", "space_group": "P6_3/mmc", "share_of_atoms": 0.5, "formation_energy_eV_per_atom": -1.289, "structure_is_from": "the Materials Project"}], "energy_above_that_mixture_meV_per_atom": 11}, "notes_on_the_results": {"notes": ["Through its 3 P, Zr shares edges with 3 Ti, and corners with 6 Zr (Zr–P–Zr 92°) and 3 Ti. Through its 3 P, Ti shares edges with 3 Zr, and corners with 3 Zr and 6 Ti (Ti–P–Ti 98°). That count leaves out Sb.", "The formation energy is relative to ω-Zr (lower in r²SCAN than its usual form), ω-Ti (lower in r²SCAN than its usual form), rhombohedral Sb and black P (measured enthalpies usually start from red P or else from white P, which lies higher).", "No lower state came from starting with parallel or opposed spins."]}, "run_times": {"relaxation_and_ground_state": ["The learned potential PET-MAD, first guess at the structure, which DFT may not use (8 atoms): 17 s on 4 vCPUs (AMD EPYC).", "r²SCAN single point, 8 runs (8 atoms): from 8 s (400 k-points, light settings) to 17 s (676 k-points) on 4 vCPUs (AMD EPYC), summing to 1.7 min.", "r²SCAN single point, 3 runs (16 atoms, spin-polarised, light settings): from 15 s to 23 s (both of those: 200 k-points) on 16 vCPUs (AMD EPYC), summing to 57 s.", "r²SCAN relaxation (8 atoms, 300 k-points, 4 steps): 17 s on 4 vCPUs (AMD EPYC).", "r²SCAN single point with band energies (8 atoms, 363 k-points, bands at 124 k-points): 24 s on 4 vCPUs (AMD EPYC).", "r²SCAN single point with density of states (8 atoms, 192 k-points, 1,536-point k-mesh for the density of states): 22 s on 4 vCPUs (AMD EPYC).", "r²SCAN+SOC single point with density of states (8 atoms, 192 k-points, 1,536-point k-mesh for the density of states): 24 s on 16 vCPUs (AMD EPYC).", "Together these used 34 vCPU-minutes."]}}